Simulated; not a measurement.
{"formula": "MgGaMoO4", "space_group": "Imma", "property": "band gap", "method": {"name": "HSE06, without phonons or spin–orbit coupling", "program": "dft", "known_error": "In our one test on a magnet of a 4d or 5d metal HSE06's gap was about 2 eV wider than the measured one, and in 44 magnetic insulators of 3d metals it missed by 0.7 eV on average."}, "notes": ["Whether the gap is direct is judged in the zone of the magnetic cell, which is twice as large as the crystal's primitive cell and folds its bands.", "Excitations within a partly filled d shell can absorb light far below this gap.", "An atomic sphere holds only a third to three quarters of a 4d or 5d ion's spin.", "The remaining notes are on the crystal's structure and ground state.", "The gap in r²SCAN+U may be too narrow, but a U on Mo or W can also open a gap in a crystal that is really a metal.", "r²SCAN+U can choose the wrong magnetic order, or give one to a crystal that really has none."], "caution": "Some of these results are doubtful; see the notes after them.", "values": {"band_gap_eV": 2.85, "gap_type": "indirect", "least_direct_gap_eV": 2.93, "sizes_of_the_largest_moments_within_atomic_spheres_μB": {"Mo": 1.6}}, "structure": {"cell": {"a": 5.904, "b": 6.056, "c": 8.593}, "sites": [["Mg", "4a", 0, 0, 0], ["Ga", "4e", 0, 0.25, 0.62], ["Mo", "4c", 0.25, 0.25, 0.25], ["O", "8h", 0, 0.004, 0.7541], ["O", "8i", 0.2413, 0.25, 0.0038]], "relaxed_in": "r²SCAN+U (U = 2.7 eV on Mo)", "starting_structure": "a calculated one from the Alexandria database"}, "ground_state": {"method": "r²SCAN+U", "program": "dft", "energy_above_hull_meV_per_atom": 0, "band_gap_eV": 2.7, "magnetic_order": "antiferromagnetic"}, "notes_on_the_results": {"notes": ["HSE06 can hold up moments and open a false gap in a compound of a 4d or 5d metal that is really a metal, as many ruthenates and molybdates are.", "The remaining notes are on the crystal's structure and ground state.", "A U works against bonds between atoms of Mo or W, and favours moments in their place. In this crystal, atoms of Mo or W have moments, and their polyhedra share edges or faces. Not all such neighbours really bond. But if these do, their moments, their couplings and the gap may be false, and a form with shorter bonds may be more stable. An oxide may also seem much more stable than it is: of 36 with such moments, the U lowered the energy above the hull in 28, and by over 100 meV per atom in 11."]}, "run_times": {"this_property": ["HSE06 single point with band energies (28 atoms, 24 k-points, bands at 4 k-points, spin-polarised): 44 s on 16 vCPUs (AMD EPYC).", "PBEsol+U single point (28 atoms, 15 k-points, spin-polarised): 12 s on 4 vCPUs (AMD EPYC).", "HSE06 single point (28 atoms, 24 k-points, spin-polarised): 29 s on 16 vCPUs (AMD EPYC).", "Together these used 20 vCPU-minutes."]}}